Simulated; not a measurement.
{"formula": "Ti3ZnN", "space_group": "Pm-3m", "property": "dilute substitutional solute", "of": {"solute": "Ag"}, "method": {"name": "r²SCAN supercell, relaxed in a fixed cell and corrected for its strain", "program": "dft", "known_error": "In pure non-magnetic metals, plain r²SCAN missed 22 measured heats of solution by 0.13 eV on average and up to 0.5, 32 changes of volume by 0.6 Å³ and up to 3.8, with transition metals' the worst, and 18 bindings with a vacancy by 0.07 eV and up to 0.2, and all three heats at saturation were 0.3 to 0.7 eV too high; no compound was checked."}, "notes": ["One atom of Ag took the place of one of Zn or Ti or N in a supercell of 60 atoms that repeats every 10.0 Å, and the atoms were relaxed in the fixed cell. Each of three unlike sites was calculated.", "Only the kinds of vacancy beside the solute were calculated, and the host's commonest may be another."], "values": {"replaces": "Zn", "heat_of_solution_from_its_element_eV": 0.0, "chemical_potential_of_the_replaced_atom_for_that_heat_from_its_element_eV": -0.54, "heat_of_solution_at_saturation_eV": 0.11, "change_of_volume_Å3_per_solute_atom": 2.1, "strongest_binding_with_a_neighbouring_vacancy_that_is_not_rare_at_that_chemical_potential_eV": -0.16, "that_vacancy_is_of": "Ti"}, "structure": {"cell": {"a": 4.086}, "sites": [["Ti", "3c", 0, 0.5, 0.5], ["Zn", "1a", 0, 0, 0], ["N", "1b", 0.5, 0.5, 0.5]], "relaxed_in": "r²SCAN", "starting_structure": "a calculated one from the Alexandria database"}, "ground_state": {"method": "r²SCAN", "program": "dft", "energy_above_hull_meV_per_atom": 23, "magnetic_order": "none"}, "notes_on_the_results": {"notes": ["Its heat of solution on Zn is 0.00 eV, counted from fcc Ag (space group Fm-3m). That is for the growth of the host that favours the solute most, with a chemical potential, counted from the element at 0 K, of −0.54 eV for Zn, in equilibrium with elemental Ti and solid Ti₂N from the Materials Project. The heat would be 2.79 eV on Ti and 4.26 eV on N, in the growth that favours each. So those differences needn't be site preferences. The Ag prefers the site of Zn to that of Ti by 2.96 eV where the host is grown poorest in Zn, the site of Zn to that of Ti by 2.62 eV where it is poorest in Ti, and the site of Zn to that of Ti by 2.95 eV where it is poorest in N. At saturation the heat on Zn is 0.11 eV, with chemical potentials, counted from the elements at 0 K, of 0.00 eV for Ag and −0.43 eV for Zn, in equilibrium with solid Ti₂N from the Materials Project and solid TiAg from the Materials Project. The higher the heat at saturation, the less dissolves.", "With the Ag on Zn, relaxing moves the nearest atoms: 12 Ti by 0.04 Å outwards. The Ag stays on the site, and as nearest neighbours has 12 Ti at 2.93 Å. By the cell's stress and the host's bulk modulus, each atom of Ag would swell the crystal by 2.1 Å³, or 16% of a mean atom's volume. The Ag has next to no moment.", "On Ti the Ag would change the volume by +3.8 Å³, and has 2 N at 2.15 Å. On N it would change the volume by +16.4 Å³, ends 2.32 Å off the site, and has 2 Zn at 2.33 to 2.59 Å and 5 Ti at 2.39 to 2.77 Å.", "Its binding energy with a vacancy of Ti at 2.89 Å is −0.16 eV, so they repel. There the Ag, which is on Zn, moves 0.11 Å away from the empty site. With other neighbours it is −0.04 eV for Zn at 4.09 Å. Each is counted from the solute and the vacancy in cells of their own, with every cell corrected for its strain. A lone vacancy takes 1.97 eV on Ti and 2.82 eV on Zn, in the growth for which the heat of solution is given. A kind that takes over 0.3 eV more than the cheapest is rare, and its binding doesn't count.", "No site between the atoms was calculated. Each cell was relaxed again after the Ag, or a lone vacancy's neighbour, had been pushed 0.3 Å off its place, so that no symmetry could hold it. That lowered the cell's energy by 3.61 eV for the lone Ag on N, and the results above are for that form. A lower form may still have been missed. Zero-point motion and the entropy of vibrations are left out.", "The remaining notes are on the crystal's structure and ground state.", "The crystal lies 23 meV per atom above another structure of this formula, one from the Materials Project in space group Cmcm."]}, "run_times": {"this_property": ["Choice of a supercell: 3 s on 16 vCPUs (AMD EPYC).", "r²SCAN single point, 3 runs (5 atoms, 2,304 k-points): 27 to 29 s each on 4 vCPUs (Intel Xeon), summing to 83 s.", "r²SCAN single point, 18 runs: from 71 s (60 atoms, 3×3×3 k-mesh, spin-polarised) to 23 min (60 atoms, 192 k-points, spin-polarised) on 16 vCPUs (Intel Xeon), summing to 2.1 h.", "r²SCAN relaxation in a fixed cell, 23 runs (3×3×3 k-mesh): from 42 s (60 atoms, 4 steps) to 50 min (60 atoms, spin-polarised, 26 steps) on 16 vCPUs, summing to 87 min.", "Together these used 57 vCPU-hours.", "Its runs, timed or not, include those on the perfect crystal, but not any shared ones behind its elements' energies and its competing phases."]}}